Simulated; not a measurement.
{"formula": "BiAlSe2", "space_group": "R-3m", "property": "optical response and colour of a metal", "method": {"name": "r²SCAN+rVV10", "program": "dft", "known_error": "In our tests on 21 metals, its reflectance near 633 nm missed the measured one by 4 percentage points in the median, but by 19 to 28 in copper, TiN and AuAl₂, and in an earlier test by 38 in VN."}, "notes": ["The spectrum is that of independent particles, without local fields or spin–orbit coupling. The free electrons' damping isn't calculated, but taken as 0.1 eV. The transitions between bands are smeared by 0.1 eV, and their lifetimes, which would smooth peaks and dips, are left out.", "A reflectance is a flat surface's at normal incidence, and the colour is that of its mirror reflection in daylight. They and ε are means over polarisations. The film is free-standing and has that mean ε, and the sunlight is AM1.5G. The sphere is far smaller than the wavelength, and a value for a range is a mean over photon energy. The dip is the lowest clear local minimum from 390 to 750 nm, and its place is only rough.", "The lowest plasmon is taken as the first energy at which ε₁ rises through zero with an ε₂ under 2, or under 5 if that zero is sharp. The strongest peak of energy loss can lie far higher."], "values": {"unscreened_plasma_energy_of_free_electrons_eV": 4.6, "least_unscreened_plasma_energy_over_polarisations_eV": 0.72, "polarisation_of_plasmon_and_onset": "across c", "lowest_plasmon_eV": 1.73, "interband_onset_eV": 1.21, "width_of_clear_window_above_plasmon_eV": 0.0, "reflectance_percent": {"450 nm": 39, "550 nm": 41, "633 nm": 27, "650 nm": 26}, "permittivity_at_633_nm": {"ε1": 10, "ε2": 6.5}, "dip_in_reflectance": {"wavelength_nm": 670, "reflectance_percent": 26}, "interband_ε2": {"0.5 eV": 0.0, "0.75 eV": 0.01, "1 eV": 0.37, "1.25 eV": 1.1, "1.5 eV": 2.1, "2 eV": 6.6, "3 eV": 9.4, "5 eV": 5.7}, "colour_CIELAB": {"L*": 68, "a*": -14, "b*": -2, "C*": 14}, "sunlight_absorbed_by_an_opaque_piece_percent": 50, "daylight_through_a_10_nm_film_percent": 36, "width_of_hyperbolic_range_eV": 1.28, "absorption_of_a_small_sphere_in_water_um2_per_um3": {"400 to 700 nm": 19, "700 to 1350 nm": 15}, "mean_interband_ε2_from_800_to_2500_nm": 0.69}, "structure": {"cell": {"a": 3.655, "c": 25.731}, "sites": [["Bi", "3a", 0, 0, 0], ["Al", "3b", 0, 0, 0.5], ["Se", "6c", 0, 0, 0.1124]], "relaxed_in": "r²SCAN+rVV10", "starting_structure": "a calculated one from the Alexandria database"}, "ground_state": {"method": "r²SCAN+rVV10", "program": "dft", "energy_above_hull_meV_per_atom": 71, "magnetic_order": "none"}, "notes_on_the_results": {"notes": ["The free electrons' plasma energy is 4.60 eV (5.6 across c and 0.7 along c). The plasmon is given for light polarised across c, where the crystal conducts best. With the transitions between bands, the lowest plasmon lies at 1.73 eV, where that polarisation's ε₁ rises through zero and ε₂, with the free electrons' part, is 2.7. With such a loss a zero counts only if its width is under a fifth of its energy, and this one's width is 0.34 eV. By axis, the lowest plasmons are: 1.73 eV across c and 7.11 eV (a zero at 0.15 eV is too damped) along c.", "Up to 8 eV, the mean ε₂ of the transitions between bands has local peaks of 14 at 2.4 eV, 11 at 3.9 eV and 8.9 at 5.7 eV. For light polarised across c, the ε₂ of the transitions between bands first reaches 1 at 1.21 eV. It is over 1 at the plasmon, so no clear window, in which it would stay under 1, opens there.", "At 633 nm, by axis, ε is 3.4 + 3.3i across c and 24 + 13i along c. Depending on the polarisation, it reflects 17% across c and 47% along c, a contrast of 30 points.", "Between 0.5 and 5 eV, a small sphere of it in water absorbs with its most prominent peak at 1.54 eV, where its cross-section for each volume is 42 μm² per μm³ and ε is −3.3 + 2.6i for the polarisation that absorbs most. The sphere's plasmon needs ε₁ near −3.5 and a small ε₂.", "From 0.3 eV, the lowest energy that is looked at, to 1.58 eV the crystal is hyperbolic: ε₁ is negative for one polarisation and positive for another, and in both larger in size than ε₂. The loss matters least at 0.88 eV, where ε is −31 + 4.7i across c and 18 + 0.23i along c. Its upper end is set by the negative ε₁, and just beyond it ε is −2.4 + 2.6i across c. The next widest such range is from 4.80 to 5.23 eV."]}, "run_times": {"this_property": ["r²SCAN+rVV10 single point with independent-particle optics (4 atoms, 722 k-points, 361-point k-mesh for the optics, 55 bands, k·p interpolation between the k-points): 32 s on 4 vCPUs (AMD EPYC)."]}}